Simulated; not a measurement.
{"material": "A monolayer of SnGeTe₂ (Ge and Te above, Sn and Te below), of SnS's type", "series": ["Monolayers of SnS's type, with X and Te above, Sn and Te below: the element X changes", "Monolayers of SnS's type, with Ge and Te above, X and Te below: the element X changes", "Monolayers of SnS's type, with Ge and X above, Sn and X below: the element X changes", "Monolayers of SnS's type, with Ge and X above, Sn and Te below: the element X changes", "Monolayers of SnS's type, with Ge and Te above, Sn and X below: the element X changes"], "method": "Plane-wave PAW DFT in VASP, with static nuclei and a dipole correction, for a free-standing layer. It's relaxed in r²SCAN+rVV10 at 600 eV and 10×10 k-points, and everything is relaxed again in each of r²SCAN, PBEsol and LDA. In r²SCAN+rVV10, r²SCAN, PBEsol and LDA, in which some of its forms have small gaps, the energies of its path and forms are instead from single points on those structures, with 20×20 k-points. The search's forms have no such points. The polar form's lattice is relaxed. HSE06 gives single points on the r²SCAN+rVV10 structures, at 350 eV and 8×8 k-points. Levels are generalised Kohn–Sham ones, on the mesh and the lines of symmetry, or for HSE06 on its mesh and at the main method's edges and valleys. Spin–orbit coupling is left out unless it's named, and starts with spin were tried in r²SCAN+rVV10. The layer's type of structure is assumed, and it may never have been made in that form. The polar form is tested by shaking it and relaxing it again without symmetry, in one cell. A reversal is the same in every cell, on the polar form's lattice. Its path is a climbing-image elastic band without symmetry, by way of the lowest of several forms that lie midway between the polarities. Any other of those that lies under that band's top gets a band too, and the lowest top, to within 1%, is the barrier. It's tested for a lower way beside it, by its curvatures or, if it's a midway form, by a shake. HSE06's barrier is only the highest of its energies at the summits and wells of r²SCAN+rVV10's path, and not its own saddle's. Real layers switch by nuclei and moving walls, so the barrier gives no coercive field or Curie temperature. The FFT grids are set by hand, so that compared runs share them, and VASP warns wherever one is under its accurate size.", "definitions": "The layer has two puckered planes, in a rectangular cell of 4 atoms. Its polar shift is the metals' along x (armchair), against the chalcogens that they face across the layer. The polarisation is the dipole per area, from Berry phases on the straight way from no shift, and the effective charge is a metal's share of that dipole over the shift. The potential's step is the electrostatic potential in the vacuum above less that below, and so is positive where the dipole points up. An electron's vacuum level is that much higher below than above. The barrier is the top of the path over the polar form, with that form's lattice held. A free lattice could instead turn its polar axis by way of the form with the shift along the diagonal, which lies far lower.", "known_errors": ["Against measurements, r²SCAN+rVV10's mean absolute error, as a share of their mean, is 0.4% for lattice constants (16 values; 8% in changes between like cases, with 15 of 16 the right way; mark met); 21% for polar displacements in the types of NbOI₂ and CuInP₂S₆ (8 values, mostly too low; 33% in changes between like cases, with 5 of 5 the right way; mark missed); 5% for the metals' pairing in NbOI₂'s type (3 values, mostly too high; 16% in changes between like cases, with 3 of 3 the right way; mark met); and it's right on whether one cell is polar, antipolar or centred for 17 of 17 compounds (mark met). The marks are our own, and were set beforehand. Nearly all those measurements are of bulk crystals, and some at room temperature. They don't include the lattices of SnS, SnSe, GeS or GeSe, on which the methods differ far more.", "Polarisations and barriers weren't checked against measurements. In an early sample of these monolayers, r²SCAN+rVV10's barriers differ from the RPA's by 4.6% (4 cases, mostly above, and 8% at worst). A barrier depends steeply on the lattice. Repeats with other shakes and four times the search found no lower form, and moved the relaxed barriers by up to 0.2 meV a cell in SnS, GeSe and In₂Se₃, and 2.5 meV (0.9%) in CuInP₂S₆.", "In an early sample, Quantum ESPRESSO differs from VASP by 0.1% (2 cases, mostly below, and 0.8% at worst) in the polarisation, and 3.0% (2 cases, and 47% at worst) in the barrier. Each such percentage is the sum of the differences' sizes over the sum of the values'. A later case can differ by more than the sample's worst.", "Band edges and gaps weren't checked against measurements. These methods' gaps, HSE06's included, are usually under a free layer's quasiparticle gap."], "verdict": {"r²SCAN+rVV10": "The polar form is a local minimum.", "r²SCAN": "The polar form is a local minimum.", "PBEsol": "The polar form is a local minimum.", "LDA": "The polar form is a local minimum.", "methods_agree_on_whether_it_has_a_stable_polar_form": "yes", "lower_forms": "Another form, listed below or met on the path of reversal, lies under it by at least 14 meV a cell in r²SCAN."}, "form_relaxed_from_a_polar_start": {"r²SCAN+rVV10": {"lattice_A": [4.62, 4.321], "thickness_A": 2.94, "polar_shift_A": 0.349}, "r²SCAN": {"lattice_A": [4.717, 4.319], "thickness_A": 2.9, "polar_shift_A": 0.404}, "PBEsol": {"lattice_A": [4.428, 4.324], "thickness_A": 3.05, "polar_shift_A": 0.21}, "LDA": {"lattice_A": [4.385, 4.292], "thickness_A": 3.03, "polar_shift_A": 0.201}, "r²SCAN+rVV10_bonds_A": ["Sn: 1 Te at 2.89, 2 Te at 3.00, 2 Te at 3.34", "Ge: 1 Te at 2.72, 2 Te at 2.85, 2 Te at 3.52"], "polarisation_pC_per_m": {"r²SCAN+rVV10": 335.0, "r²SCAN": 360.0, "PBEsol": 233.0, "LDA": 236.0, "HSE06": 327.0}, "effective_charge_e": {"r²SCAN+rVV10": 6.0, "r²SCAN": 5.7, "PBEsol": 6.6, "LDA": 6.9, "HSE06": 5.8}, "potential's_step_V": {"r²SCAN+rVV10": -0.316, "r²SCAN": -0.316, "PBEsol": -0.3, "LDA": -0.298, "HSE06": -0.32}, "gap_eV": {"r²SCAN+rVV10": 0.977, "r²SCAN": 1.068, "PBEsol": 0.678, "PBEsol with spin–orbit coupling": 0.594, "LDA": 0.63, "HSE06": 1.175}, "valence_and_conduction_edges_against_the_vacuum_above_eV": {"r²SCAN+rVV10": [-4.486, -3.509], "r²SCAN": [-4.562, -3.494], "PBEsol": [-4.277, -3.599], "PBEsol with spin–orbit coupling": [-4.233, -3.638], "LDA": [-4.397, -3.766], "HSE06": [-4.575, -3.4]}, "their_places": {"r²SCAN+rVV10": ["0.80 of the way from Γ to X", "0.12 of the way from Y to S"], "PBEsol with spin–orbit coupling": ["0.78 of the way from Γ to X", "0.84 of the way from Γ to Y"], "HSE06": ["0.80 of the way from Γ to X", "0.12 of the way from Y to S"]}}, "other_forms'_energies_on_that_lattice_meV_per_cell": {"with no polar shift": {"r²SCAN+rVV10": 127.98, "r²SCAN": 188.77, "PBEsol": 25.06, "LDA": 21.84, "HSE06": 130.16}, "with the shift turned along y": {"r²SCAN+rVV10": 90.76, "r²SCAN": 144.24, "PBEsol": 13.54, "LDA": 11.56}, "with the cell's two metals shifted opposite ways": {"r²SCAN+rVV10": "relaxes to the polar form", "r²SCAN": "relaxes to the polar form", "PBEsol": "relaxes to the polar form", "LDA": "relaxes to the polar form"}, "relaxed from a start with the two planes slid opposite ways, and the metals close together between the chalcogens": {"r²SCAN+rVV10": -0.93, "r²SCAN": -14.23, "PBEsol": 113.23, "LDA": 126.59}}, "other_forms'_energies_on_their_own_lattices_meV_per_cell": {"with no polar shift": {"r²SCAN+rVV10": 70.3, "r²SCAN": 91.39, "PBEsol": 16.97, "LDA": 15.03}, "with the shift along the diagonal": {"r²SCAN+rVV10": 23.57, "r²SCAN": 33.05, "PBEsol": 4.71, "LDA": 4.14}}, "reversal_with_the_lattice_held": {"barrier_meV_per_cell": {"r²SCAN+rVV10": 90.76, "r²SCAN": 144.37, "PBEsol": 13.47, "LDA": 11.51, "HSE06": 90.92}, "methods_agree_that_the_top_is_above_the_polar_form": "yes", "route": {"r²SCAN+rVV10": "By the form with the shift turned along y, which is its top to within 0.5 meV.", "r²SCAN": "Relaxed along its whole length. At its top the shift is turned along y.", "PBEsol": "Relaxed along its whole length. At its top the shift is turned along y.", "LDA": "Relaxed along its whole length. At its top the shift is turned along y."}, "r²SCAN+rVV10_path": {"note": "The second half is the first one's image.", "distance_over_all_atoms_A": [0.0, 0.08, 0.18, 0.27, 0.38, 0.48], "energy_meV_per_cell": [0.0, 10.3, 36.7, 63.9, 85.1, 90.8], "polar_shift_A": [0.35, 0.3, 0.25, 0.18, 0.09, 0.0], "bonds_at_the_top_A": ["Sn: 1 Te at 2.87, 2 Te at 3.07, 2 Te at 3.26", "Ge: 1 Te at 2.71, 2 Te at 2.94, 2 Te at 3.43"], "largest_force_left_at_the_top_eV_per_A": 0.001}}, "other_forms_in_larger_cells": {"search": "The learned potential PET-MAD relaxed 96 shaken starts in cells of 1×1, 2×1, 1×2, 3×1 and 2×2, on the polar form's lattice. r²SCAN+rVV10 then roughly relaxed its lowest other forms, which can lead back to one that is listed above.", "r²SCAN+rVV10": [{"cell": "2×2", "energy_over_the_polar_form_meV_per_cell": 20.0, "space_group_within_0.1_A": "P1", "size_of_its_step_V": 0.3, "thickness_A": 2.98}, {"cell": "2×2", "energy_over_the_polar_form_meV_per_cell": 49.0, "space_group_within_0.1_A": "Cmm2", "size_of_its_step_V": 0.33, "thickness_A": 3.0}]}, "r²SCAN+rVV10_structure_relaxed_from_a_polar_start": {"cell_A": [[4.6204, 0.0, 0.0], [0.0, 4.3213, 0.0], [0.0, 0.0, 17.0]], "fractional_positions": {"Ge": "0.0933 0.0000 0.5725", "Sn": "0.5707 0.5000 0.4179", "Te": "0.4931 0.5000 0.5865; 0.0199 0.0000 0.4135"}}, "run_times": ["r²SCAN+rVV10 relaxation in VASP, 10 runs (4 atoms): 316 to 951 s each on 16 vCPUs (AMD EPYC, Intel Xeon).", "r²SCAN+rVV10 single point and bands in VASP (4 atoms): 245 s on 32 vCPUs (AMD EPYC).", "r²SCAN+rVV10 relaxation in VASP (4 atoms): 609 s on 8 vCPUs (AMD EPYC).", "r²SCAN+rVV10 elastic band in VASP (4 atoms): 1,228 s on 32 vCPUs (AMD EPYC).", "r²SCAN+rVV10 Berry phases in VASP (4 atoms): 458 s on 32 vCPUs (AMD EPYC).", "r²SCAN+rVV10 single points in VASP, 13 runs (4 to 16 atoms): 122 to 804 s each on 32 vCPUs (AMD EPYC, Intel Xeon).", "r²SCAN+rVV10 single points in VASP (4 atoms): 134 s on 16 vCPUs (Intel Xeon).", "r²SCAN relaxation in VASP, 10 runs (4 atoms): 132 to 1,032 s each on 16 vCPUs (AMD EPYC).", "r²SCAN single point and bands in VASP (4 atoms): 124 s on 32 vCPUs (AMD EPYC).", "r²SCAN relaxation in VASP (4 atoms): 328 s on 8 vCPUs (Intel Xeon).", "r²SCAN elastic band in VASP, 4 runs (4 atoms): 1,415 to 2,109 s each on 32 vCPUs (AMD EPYC, Intel Xeon).", "r²SCAN Berry phases in VASP (4 atoms): 689 s on 32 vCPUs (Intel Xeon).", "r²SCAN single points in VASP, 17 runs (4 atoms): 100 to 339 s each on 32 vCPUs (AMD EPYC, Intel Xeon).", "r²SCAN single points in VASP (4 atoms): 119 s on 16 vCPUs (Intel Xeon).", "PBEsol relaxation in VASP, 9 runs (4 atoms): 84 to 596 s each on 8 vCPUs (AMD EPYC, Intel Xeon).", "PBEsol single point and bands in VASP (4 atoms): 112 s on 16 vCPUs (AMD EPYC).", "PBEsol single point and bands with spin–orbit coupling in VASP (4 atoms): 262 s on 32 vCPUs (AMD EPYC).", "PBEsol relaxation in VASP, 2 runs (4 atoms): 208 to 293 s each on 16 vCPUs (AMD EPYC).", "PBEsol elastic band in VASP, 2 runs (4 atoms): 443 to 1,893 s each on 32 vCPUs (AMD EPYC, Intel Xeon).", "PBEsol Berry phases in VASP (4 atoms): 317 s on 16 vCPUs (Intel Xeon).", "PBEsol single points in VASP, 9 runs (4 atoms): 51 to 247 s each on 16 vCPUs (AMD EPYC, Intel Xeon).", "PBEsol single points in VASP, 9 runs (4 atoms): 76 to 130 s each on 32 vCPUs (AMD EPYC, Intel Xeon).", "LDA relaxation in VASP, 9 runs (4 atoms): 79 to 641 s each on 8 vCPUs (AMD EPYC, Intel Xeon).", "LDA single point and bands in VASP (4 atoms): 132 s on 16 vCPUs (AMD EPYC).", "LDA relaxation in VASP, 2 runs (4 atoms): 206 to 347 s each on 16 vCPUs (AMD EPYC, Intel Xeon).", "LDA elastic band in VASP, 2 runs (4 atoms): 185 to 1,824 s each on 32 vCPUs (AMD EPYC, Intel Xeon).", "LDA Berry phases in VASP (4 atoms): 344 s on 16 vCPUs (AMD EPYC).", "LDA single points in VASP, 9 runs (4 atoms): 47 to 288 s each on 16 vCPUs (AMD EPYC, Intel Xeon).", "LDA single points in VASP, 8 runs (4 atoms): 69 to 128 s each on 32 vCPUs (AMD EPYC, Intel Xeon).", "HSE06 single point in VASP, 3 runs (4 atoms): 907 to 1,959 s each on 32 vCPUs (AMD EPYC, Intel Xeon).", "r²SCAN+rVV10 single points with spin in VASP, 2 runs (4 atoms): 370 to 537 s each on 16 vCPUs (AMD EPYC).", "HSE06 Berry phases in VASP (4 atoms): 1,327 s on 16 vCPUs (Intel Xeon).", "a search for other forms with the learned potential PET-MAD (16 atoms): 55 s on 16 vCPUs (Intel Xeon).", "r²SCAN+rVV10 relaxation in VASP, 2 runs (16 atoms): 906 to 993 s each on 32 vCPUs (AMD EPYC)."]}